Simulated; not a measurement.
{"title": "On HfF₄(100) with one added HfF₄ unit, one Hf atom takes 1 CO", "sort": "ligand addition", "process": "A model of a step in thermal atomic layer etching. Materials and reagents are varied systematically, so this pair needn't be a known or workable etch.", "surface": "HfF₄(100) with one added HfF₄ unit. The reacting atom is the added Hf. As prepared it has 6 F as neighbours, of which 2 F are terminal. But the starting surface here is a rebuilt form that a search found, 0.09 eV below the prepared one in r²SCAN+rVV10, in which the Hf atom has 6 F as neighbours.", "notation": "Each energy is that of its equation's right side less the left, so it's negative where energy is released. What isn't in square brackets is a gas.", "series": [{"series": "On fluorides and fluorinated surfaces, a metal atom takes 1 CO", "what_changes": "the surface", "here": "HfF₄(100) with one added HfF₄ unit"}, {"series": "On surfaces of HfF₄, a metal atom takes 1 CO", "what_changes": "the face or the site", "here": "HfF₄(100) with one added HfF₄ unit"}, {"series": "On HfF₄(100) with one added HfF₄ unit, one Hf atom takes 1 of a neutral base", "what_changes": "the ligand", "here": "CO"}, {"series": "On HfF₄(100) with one added HfF₄ unit, one Hf atom takes one CO after another", "what_changes": "their number", "here": 1}], "method": {"slab": "The slab was cut from the crystal, at r²SCAN+rVV10's lattice, as a stoichiometric and nonpolar one whose ending the learned potential PET-MAD chose. Both its sides were relaxed in r²SCAN+rVV10 before its lowest atoms were held. One formula unit was then put on top, in the lowest place that the potential found, as a model of a rough surface. A search with that potential then led to a lower form of its top, which DFT confirmed and relaxed. For this record DFT relaxed all but the 54 held atoms of the slab's 165 (Hf₃₃F₁₃₂), in a periodic cell of 12.51 by 12.51 Å at 104° (1.52 nm²) that is 35 Å high.", "dft": "Plane-wave PAW DFT in our DFT code, with a cutoff of 570 eV (around which the plane waves fade out), the Γ point alone, Gaussian smearing of 0.02 eV and a dipole correction. Each gas is one molecule in a box, at the same cutoff. Structures were converged on r²SCAN+rVV10's own forces, to 0.03 eV/Å unless a doubt says otherwise, by our optimiser, in which a learned potential only chooses the next point. Each energy is then a single point with a search for lower electronic states, magnetic ones included. The values in HSE06-D3(BJ), rev-vdW-DF2, RPBE and ωB97M-V are such single points on r²SCAN+rVV10's structures, and not those methods' own minima or saddles. RPBE has no dispersion term, so can put a state that dispersion binds, as it does a large adsorbed molecule, far too high.", "search": "Each changed surface was searched with the potential PET-MAD-S 1.6, learned from r²SCAN without spin, with D3(BJ) added, in 144 to 480 relaxations from random starts, short hot dynamics, ligands placed anew and hops of anions. Only forms in which every ligand is whole and bonded to the reacting atom, and no other metal atom has moved by over 1.6 Å, were counted. Those counts include a deeper search, from new starts and with more moves of anions, for the surface without its Hf atom and 4 F. The vacancy was also searched without the limit on moves, which gained 0.1 eV at most. More starts were then made from these states' forms and their relatives' (with other ligands, or more or fewer, on this slab or a like one), and most were first relaxed and ranked with a second learned potential. Such a start led DFT to the given form of [the starting surface]. This record's counts and times leave out that ranking, and the starts that weren't kept. Molecules' shapes and spins were searched with the learned potential OrbMol-v2. DFT relaxed the lowest one or few of each, and its own lowest is given. A lower form may exist.", "crystal": "The bulk crystal is HfF₄ in the space group C2/c, relaxed in r²SCAN+rVV10, with a 3×3×4 mesh of k-points."}, "known_errors": ["This sort of step hasn't been checked against measurements on surfaces.", "A search with twice the effort and another seed led DFT to a form of one of the changed surfaces over 0.1 eV lower in 11 of 46 repeated cases (by up to 1.33 eV). Those repeats were made without any deeper search. On halides, slabs with 1.5 to 2.1 times the atoms changed 12 cases' energies by 0.076 eV on average (2.1% of their mean size), and by at most 0.22. VASP, on the same structures and where it found the same total moments, changed 26 cases' energies by 0.035 eV on average (1.3% of their mean size), and by at most 0.18. A finer k-mesh changed 24 cases' energies by 0.007 eV on average (0.2% of their mean size), and by at most 0.08.", "With two or more ligands on the atom, one search alone can miss a far lower form. ", "Molecules and crystals passed our check of the changes between like cases, against measured or tabulated enthalpies, which include the vibrations that these energies lack. r²SCAN+rVV10's mean errors, with their shares of the enthalpies' mean size, were 0.17 eV (5%) for 19 sublimations of halides, 0.10 eV (9%) for 13 gaseous dimers and adducts, 0.31 eV (33%) for 9 gas reactions that each exchange two to four F for Cl (half of it from InF₃ alone) and 0.33 eV (35%) for 4 reactions that form gaseous acetylacetonates. In the first two groups its values mostly lie above the enthalpies. On r²SCAN+rVV10's structures the four shares were 4, 8, 50 and 52% in HSE06-D3(BJ); 11, 10, 39 and 46% in rev-vdW-DF2; 43, 42, 41 and 53% in RPBE; 4, 5, 35 and 24% in ωB97M-V.", "Energies are electronic ones, extrapolated to no smearing, with no zero-point, thermal or entropy terms and no spin–orbit coupling. They hold for this slab and coverage, and the slab's size wasn't varied for this case.", "These are differences between minima. No barrier was calculated, nor any decomposition of the ligands, and each gas is the one written molecule, though some would condense or form larger ones."], "values": [{"quantity": "energy to take up the last ligand", "definition": "[the starting surface] + CO → [the surface with 1 CO on its Hf atom]", "eV": {"r²SCAN+rVV10": -0.47, "HSE06-D3(BJ)": -0.6, "rev-vdW-DF2": -0.58, "RPBE": -0.81, "ωB97M-V": -0.36}, "agreement": "The 4 methods with dispersion agree on the sign, and span 0.24 eV, or 51% of r²SCAN+rVV10's value. RPBE, without dispersion, has the same sign as r²SCAN+rVV10."}, {"quantity": "energy for the atom to leave with its ligands", "definition": "[the surface with 1 CO on its Hf atom] → [the surface without its Hf atom and 4 F] + HfF₄(CO)", "eV": {"r²SCAN+rVV10": 2.31, "HSE06-D3(BJ)": 1.9, "rev-vdW-DF2": 1.56, "RPBE": -0.09, "ωB97M-V": 2.31}, "agreement": "The 4 methods with dispersion agree on the sign, and span 0.75 eV, or 32% of r²SCAN+rVV10's value. RPBE, without dispersion, has the opposite sign to r²SCAN+rVV10."}, {"quantity": "energy for the atom to leave as its plain halide", "definition": "[the starting surface] → [the surface without its Hf atom and 4 F] + HfF₄", "eV": {"r²SCAN+rVV10": 2.21, "HSE06-D3(BJ)": 1.61, "rev-vdW-DF2": 1.27, "RPBE": -0.78, "ωB97M-V": 2.27}, "agreement": "The 4 methods with dispersion agree on the sign, and span 1.00 eV, or 45% of r²SCAN+rVV10's value. RPBE, without dispersion, has the opposite sign to r²SCAN+rVV10."}, {"quantity": "energy of the whole removal from this site", "definition": "[the starting surface] + CO → [the surface without its Hf atom and 4 F] + HfF₄(CO)", "eV": {"r²SCAN+rVV10": 1.85, "HSE06-D3(BJ)": 1.3, "rev-vdW-DF2": 0.98, "RPBE": -0.9, "ωB97M-V": 1.95}, "agreement": "The 4 methods with dispersion agree on the sign, and span 0.97 eV, or 52% of r²SCAN+rVV10's value. RPBE, without dispersion, has the opposite sign to r²SCAN+rVV10."}, {"quantity": "energy of the whole removal from the bulk crystal", "definition": "[one Hf atom's share of the bulk crystal] + CO → HfF₄(CO)", "eV": {"r²SCAN+rVV10": 2.36, "HSE06-D3(BJ)": 2.07, "rev-vdW-DF2": 1.69, "RPBE": 0.37, "ωB97M-V": 2.46}, "agreement": "The 4 methods with dispersion agree on the sign, and span 0.77 eV, or 33% of r²SCAN+rVV10's value. RPBE, without dispersion, has the same sign as r²SCAN+rVV10."}], "notes": ["HSE06-D3(BJ), rev-vdW-DF2 and above all RPBE put the prepared surface below the rebuilt one, which shifts their values wherever only one side is rebuilt."], "states": {"about": "All of these are r²SCAN+rVV10's, unless a key names another method. An atom's number is its place in the cell, and a bonded neighbour is any atom within about 1.3 times the sum of the covalent radii. A slab's gap and edges are those of the whole thin slab at its k-points, surface states and underside included, so they aren't the material's own. Where a molecule has no bound empty level, its LUMO is a state of its box. The dipole is the whole cell's, and is positive where its positive end is on top. Numbers differ from state to state. Positions are those of the reacting atom, its ligands and their bonded neighbours, or of the atoms around a vacancy, with the vacuum along +z.", "each": [{"state": "the starting surface", "formula": "Hf₃₃F₁₃₂", "other_starts_relaxed_by_dft_lie_higher_by_eV": [0.09], "bonded_neighbours_Å": {"Hf161": "F165 1.88, F150 1.98, F163 2.03, F162 2.05, F144 2.06, F164 2.07"}, "bonds_that_tie_it_to_the_surface_Å": {"Hf161": [1.98, 2.03, 2.05, 2.06, 2.07]}, "bader_charges_e": {"Hf161": 2.91}, "gap_eV": {"r²SCAN+rVV10": 5.83, "HSE06-D3(BJ)": 7.43}, "band_edges_from_the_vacuum_eV": {"r²SCAN+rVV10": {"highest_filled": -10.15, "lowest_empty": -4.32}, "HSE06-D3(BJ)": {"highest_filled": -11.32, "lowest_empty": -3.89}}, "dipole_e_Å": 0.37, "positions_Å": "F144 2.66 -0.51 17.29; F150 2.11 -2.61 18.68; Hf161 2.89 -0.89 19.29; F162 3.44 1.08 19.09; F163 0.98 -0.21 19.30; F164 4.79 -1.47 18.71; F165 3.14 -1.11 21.14"}, {"state": "the surface with 1 CO on its Hf atom", "formula": "Hf₃₃COF₁₃₂", "other_starts_relaxed_by_dft_lie_higher_by_eV": [0.1, 0.12, 0.15], "bonded_neighbours_Å": {"Hf161": "F165 1.89, F162 1.89, F150 2.06, F144 2.13, F163 2.14, F164 2.29, C166 2.48"}, "bonds_that_tie_it_to_the_surface_Å": {"Hf161": [2.06, 2.13, 2.14, 2.29]}, "ligands'_bonds_to_metal_atoms_Å": ["CO: C166–Hf161 2.48"], "rise_from_its_starting_place_Å": 0.49, "bader_charges_e": {"Hf161": 2.86, "C166": 1.2, "sum over the ligands": 0.07}, "gap_eV": {"r²SCAN+rVV10": 5.72, "HSE06-D3(BJ)": 7.26}, "band_edges_from_the_vacuum_eV": {"r²SCAN+rVV10": {"highest_filled": -10.32, "lowest_empty": -4.61}, "HSE06-D3(BJ)": {"highest_filled": -11.46, "lowest_empty": -4.21}}, "dipole_e_Å": 0.15, "positions_Å": "F144 3.37 0.69 18.57; F150 2.26 -2.32 18.33; Hf161 2.93 -1.01 19.78; F162 4.17 -0.24 20.98; F163 1.09 -0.12 19.16; F164 4.87 -1.60 18.72; F165 1.77 -1.53 21.18; C166 3.85 -3.11 20.73; O167 4.25 -3.97 21.32"}, {"state": "CO", "formula": "CO", "bader_charges_e": {"C1": 1.21}}, {"state": "the surface without its Hf atom and 4 F", "formula": "Hf₃₂F₁₂₈", "other_starts_relaxed_by_dft_lie_higher_by_eV": [0.29], "bonded_neighbours_Å": {"F144": "Hf24 1.88", "F149": "Hf32 1.87", "F160": "Hf29 1.87", "Hf24": "F144 1.88, F145 1.91, F123 2.11, F118 2.12, F132 2.16, F117 2.19, F133 2.23", "Hf25": "F143 1.87, F133 2.01, F119 2.02, F110 2.02, F124 2.04, F116 2.11", "Hf32": "F149 1.87, F111 2.06, F138 2.06, F135 2.07, F115 2.09, F140 2.13, F137 2.18", "Hf27": "8 F at 2.06 to 2.13"}, "gap_eV": {"r²SCAN+rVV10": 6.04, "HSE06-D3(BJ)": 7.61}, "dipole_e_Å": 0.0, "positions_Å": "Hf24 2.93 2.69 17.87; Hf25 -0.49 0.46 17.83; Hf27 2.47 -0.37 15.09; Hf32 2.19 -4.04 16.97; F144 3.65 1.93 19.43; F149 2.15 -3.84 18.83; F160 5.85 -2.02 18.85"}, {"state": "HfF₄(CO)", "formula": "HfCOF₄", "bonded_neighbours_Å": {"Hf1": "F5 1.89, F3 1.90, F2 1.90, F4 1.90, C6 2.65"}, "bader_charges_e": {"Hf1": 2.77, "F2": -0.71, "F3": -0.71, "F4": -0.71, "F5": -0.7, "C6": 1.2}, "homo_lumo_gap_eV": {"r²SCAN+rVV10": 6.96, "HSE06-D3(BJ)": 8.56}, "positions_Å": "Hf1 8.32 9.16 7.83; F2 9.13 7.71 6.90; F3 6.54 8.85 8.42; F4 9.45 10.01 9.11; F5 8.12 10.48 6.50; C6 8.62 7.31 9.71; O7 8.74 6.53 10.50"}, {"state": "HfF₄", "formula": "HfF₄", "bonded_neighbours_Å": {"Hf1": "F5 1.89, F2 1.89, F4 1.89, F3 1.89"}, "bader_charges_e": {"Hf1": 2.78, "F5": -0.69}}]}, "run_times": ["r²SCAN+rVV10 relaxation in our DFT code, with the learned potential PET-MAD choosing the steps, 10 runs (160 to 167 atoms): 95 to 200 s each on 16 vCPUs (AMD EPYC, AMD EPYC 9755, Intel Xeon).", "r²SCAN+rVV10 single point in our DFT code, with a search for lower electronic states, 10 runs (160 to 167 atoms): 277 to 624 s each on 16 vCPUs (AMD EPYC, AMD EPYC 9755, Intel Xeon).", "search for low forms with the learned potential PET-MAD and D3(BJ), 5 runs (160 to 167 atoms): 2,479 to 6,063 s each on 16 vCPUs (AMD EPYC).", "search for low forms with the learned potential PET-MAD and D3(BJ) (165 atoms): 3,298 s on 32 vCPUs (AMD EPYC).", "rev-vdW-DF2 single point in our DFT code, with a search for lower electronic states, 4 runs (160 to 167 atoms): 113 to 202 s each on 16 vCPUs (AMD EPYC, AMD EPYC 9755, Intel Xeon).", "RPBE single point in our DFT code, with a search for lower electronic states, 4 runs (160 to 167 atoms): 76 to 244 s each on 16 vCPUs (AMD EPYC, AMD EPYC 9755).", "HSE06-D3(BJ) single point in our DFT code, with a search for lower electronic states, 2 runs (165 to 167 atoms): 26 to 29 s each on one H100.", "ωB97M-V single point in our DFT code, with a search for lower electronic states, 2 runs (165 to 167 atoms): 86 to 92 s each on one H100.", "search for a molecule's low forms with the learned potential OrbMol-v2, 3 runs (3 to 7 atoms): 7 to 22 s each on 8 vCPUs (AMD EPYC, Intel Xeon).", "r²SCAN+rVV10 relaxation of a molecule in our DFT code, with the learned potential OrbMol-v2 choosing the steps, 3 runs (2 to 7 atoms): 11 to 23 s each on 16 vCPUs (AMD EPYC).", "r²SCAN+rVV10 single point of a molecule in our DFT code, with a search for lower electronic states, 3 runs (2 to 7 atoms): 36 to 92 s each on 8 vCPUs (AMD EPYC).", "rev-vdW-DF2 single point of a molecule in our DFT code, with a search for lower electronic states, 3 runs (2 to 7 atoms): 18 to 70 s each on 8 vCPUs (AMD EPYC).", "RPBE single point of a molecule in our DFT code, with a search for lower electronic states, 3 runs (2 to 7 atoms): 11 to 33 s each on 8 vCPUs (AMD EPYC).", "HSE06-D3(BJ) single point of a molecule in our DFT code, with a search for lower electronic states (2 atoms): 18 s on 8 vCPUs (AMD EPYC).", "ωB97M-V single point of a molecule in our DFT code, with a search for lower electronic states (2 atoms): 92 s on 8 vCPUs (AMD EPYC).", "HSE06-D3(BJ) single point in our DFT code, with a search for lower electronic states, 2 runs (160 atoms): 26 to 27 s each on one H200.", "ωB97M-V single point in our DFT code, with a search for lower electronic states, 2 runs (160 atoms): 71 to 72 s each on one H200.", "HSE06-D3(BJ) single point of a molecule in our DFT code, with a search for lower electronic states, 2 runs (5 to 7 atoms): 11 to 17 s each on one H200.", "ωB97M-V single point of a molecule in our DFT code, with a search for lower electronic states (7 atoms): 24 s on one H200.", "ωB97M-V single point of a molecule in our DFT code, with a search for lower electronic states (5 atoms): 17 s on one H100.", "r²SCAN+rVV10 single point of the bulk crystal in our DFT code, with a search for lower electronic states (30 atoms): 32 s on 16 vCPUs (AMD EPYC).", "rev-vdW-DF2 single point of the bulk crystal in our DFT code, with a search for lower electronic states (30 atoms): 13 s on 16 vCPUs (AMD EPYC).", "RPBE single point of the bulk crystal in our DFT code, with a search for lower electronic states (30 atoms): 12 s on 16 vCPUs (AMD EPYC).", "HSE06-D3(BJ) single point of the bulk crystal in our DFT code, with a search for lower electronic states (30 atoms): 26 s on one H200.", "ωB97M-V single point of the bulk crystal in our DFT code, with a search for lower electronic states (30 atoms): 43 s on one H200."]}